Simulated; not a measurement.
{"formula": "K2SeO4", "space_group": "Pnma", "property": "band gap", "method": {"name": "HSE06, without phonons or spin–orbit coupling, but for the values that name the coupling", "program": "dft"}, "structure": {"cell": {"a": 7.628, "b": 5.954, "c": 10.422}, "sites": [["K", "4c", 0.0043, 0.25, 0.2055], ["K", "4c", 0.3353, 0.25, 0.9183], ["Se", "4c", 0.2774, 0.25, 0.5795], ["O", "4c", 0.192, 0.25, 0.4336], ["O", "4c", 0.4922, 0.25, 0.5738], ["O", "8d", 0.2068, 0.024, 0.655]], "relaxed_in": "r²SCAN", "starting_structure": "a measured one from the Crystallography Open Database"}, "values": {"band_gap_eV": 5.99, "gap_type": "direct", "valence_top_at": "Γ", "conduction_bottom_at": "Γ", "least_direct_gap_eV": 5.99, "band_gap_with_spin_orbit_eV": 5.99}, "ground_state": {"method": "r²SCAN", "program": "dft", "energy_above_hull_meV_per_atom": 0, "band_gap_eV": 4.76, "magnetic_order": "none"}, "notes_on_the_results": {"notes": ["Spin–orbit coupling doesn't change the gap in r²SCAN on this structure, and so is taken not to change HSE06's."], "on_the_method": {"known_error": "In our tests on crystals other than halides to which it gave 4 to 6 eV, HSE06 missed 14 measured band gaps by 0.4 eV on average, nearly always too narrow, and 28 edges of absorption by as much, either way."}}, "run_times": {"this_property": ["HSE06 single point with band energies (28 atoms, 18 k-points, bands at 7 k-points): 53 s on 16 vCPUs (AMD EPYC).", "r²SCAN+SOC single point with band energies (28 atoms, 24 k-points, with a search for the band edges over many further k-points): 34 s on 16 vCPUs (AMD EPYC).", "Together these used 23 vCPU-minutes.", "Of these, the runs added for a study of the band edges with spin–orbit coupling (methods run: r²SCAN+SOC) used 9.1 vCPU-minutes.", "A calculation may also rest on runs that weren't added for it."]}}